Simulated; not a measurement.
{"formula": "C5H6Br2N2", "space_group": "Cmce", "property": "band gap", "method": {"name": "HSE06, without phonons or spin–orbit coupling, but for the values that name the coupling", "program": "dft", "known_error": ""}, "notes": ["HSE06's band edges were sought on its k-mesh, at points where the ground state's bands lie at or near their edges, and where its own levels pointed to a narrower gap. So a place that symmetry doesn't fix is usually taken from those bands, and is only rough.", "Coordinates of k are in the reciprocal axes of the conventional cell."], "values": {"band_gap_eV": 3.83, "gap_type": "indirect", "valence_top_at": "near k = (0, 0.44, 0)", "conduction_bottom_at": "Γ", "least_direct_gap_eV": 3.86, "least_direct_gap_at": "Γ", "band_gap_with_spin_orbit_eV": 3.8}, "structure": {"cell": {"a": 6.678, "b": 11.528, "c": 19.419}, "sites": [["C", "8f", 0, 0.1108, 0.0759], ["C", "8f", 0, 0.151, 0.1445], ["C", "8f", 0, 0.1555, 0.6031], ["C", "8f", 0, 0.1896, 0.0231], ["C", "8f", 0, 0.1904, 0.536], ["H", "8f", 0, -0.0052, 0.1936], ["H", "8f", 0, 0.0181, 0.0676], ["H", "8f", 0, 0.1185, 0.247], ["H", "8f", 0, 0.1281, 0.4945], ["H", "8f", 0, 0.1618, 0.9697], ["H", "8f", 0, 0.2045, 0.7055], ["N", "8f", 0, 0.0826, 0.1993], ["N", "8f", 0, 0.2326, 0.655], ["Br", "8f", 0, -0.0016, 0.6283], ["Br", "8f", 0, 0.2109, 0.8266]], "relaxed_in": "r²SCAN+rVV10", "starting_structure": "a measured one from the Crystallography Open Database"}, "ground_state": {"method": "r²SCAN+rVV10", "program": "dft", "energy_above_hull_meV_per_atom": 218, "band_gap_eV": 3.04, "magnetic_order": "none"}, "notes_on_the_results": {"notes": ["At their nearest, the two edges' k-points lie 0.24 Å⁻¹ apart.", "The gap with spin–orbit coupling is HSE06's, less the 0.03 eV that the coupling takes from the gap in r²SCAN on this structure."]}, "run_times": {"this_property": ["HSE06 single point with band energies (60 atoms, 9 k-points, bands at 6 k-points): 39 s on 16 vCPUs (Intel Xeon).", "r²SCAN single point (60 atoms, 12 k-points): 31 s on 4 vCPUs (Intel Xeon).", "r²SCAN single point (60 atoms, 48 k-points): 13 s on 16 vCPUs (Intel Xeon).", "r²SCAN single point with band energies, 2 runs (60 atoms, 12 k-points): 15 s (bands at 35 k-points) and 19 s (bands at 11 k-points) on 16 vCPUs (Intel Xeon).", "r²SCAN+SOC single point with band energies (60 atoms, 12 k-points, with a search for the band edges over many further k-points): 40 s on 16 vCPUs (Intel Xeon).", "Together these used 36 vCPU-minutes.", "Of these, the runs added for a study of the band edges with spin–orbit coupling (methods run: r²SCAN, r²SCAN+SOC) used 25 vCPU-minutes.", "A calculation may also rest on runs that weren't added for it."]}}